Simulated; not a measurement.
{"formula": "MgPtCl6", "space_group": "C2/m", "property": "refractive index and optical absorption", "method": {"name": "r²SCAN+rVV10 by independent particles, moved to HSE06's gap, without excitons, local fields, phonons or spin–orbit coupling", "program": "dft", "known_error": "In our tests on 54 crystals with direct gaps over 1.2 eV, it missed the refractive index measured below the gap by 3% on average, while Abbe numbers were about a quarter too high, and absorption near the edge was often only half the measured."}, "notes": ["Local fields would lower the index and the absorption most for light polarised perpendicular to its layers. In our tests on four layered semiconductors, that index less the one within the layers was 0.2 to 0.6 too high, so a large birefringence may be half the real one, and a small one many times too small or of the wrong sign. If p, d or f levels of Pt form a band edge, spin–orbit coupling mixes them, which can brighten a weak or forbidden transition, though not one that parity forbids.", "The onsets share the error of HSE06's gap. We have no test on such crystals, and in our tests on nine compounds of Pd, Pt or Ir without moments, none an oxide, fluoride or chloride, HSE06 missed the measured gap by 0.3 eV on average, either way.", "Coordinates of k are in the reciprocal axes of the conventional cell.", "The remaining notes are on the crystal's structure and ground state.", "In our tests on compounds of Rh, Ir, Pd, Pt or Au with oxygen or a halogen, the gap in r²SCAN+rVV10 was typically 30 to 50% narrower than HSE06's, which may itself be too wide."], "caution": "Some of these results are doubtful; see the notes after them.", "structure": {"cell": {"a": 6.069, "b": 10.553, "c": 6.051, "beta": 109.3}, "sites": [["Mg", "2a", 0, 0, 0], ["Pt", "2d", 0, 0.5, 0.5], ["Cl", "4i", 0.2629, 0, 0.7331], ["Cl", "8j", 0.2365, 0.3456, 0.7413]], "relaxed_in": "r²SCAN+rVV10", "starting_structure": "a calculated one from the Alexandria database"}, "values": {"refractive_index_at_long_wavelengths": 2.1, "electronic_permittivity": 4.4, "refractive_index_at_589_nm": 2.22, "refractive_index_at_589_nm_by_polarisation": {"along b": 2.17, "at 54° from a": 2.21, "at 34° from c": 2.28}, "birefringence_at_long_wavelengths": 0.085, "birefringence_at_589_nm": 0.107, "abbe_number": null, "onset_of_direct_absorption_at_1_per_μm_eV": 3.05, "onset_above_band_gap_eV": 0.56, "onset_of_direct_absorption_at_10_per_μm_eV": 3.29, "direct_absorption_at_589_nm_per_μm": 0, "efficiency_of_an_ideal_solar_cell_0.5_μm_thick_by_direct_absorption_percent": 4.1}, "ground_state": {"method": "r²SCAN+rVV10", "program": "dft", "energy_above_hull_meV_per_atom": 42, "magnetic_order": "none"}, "notes_on_the_results": {"notes": ["Every transition is moved up by 1.04 eV, which makes the least direct gap 2.54 eV, as in HSE06. The band gap in HSE06 is 2.49 eV, and without phonons nothing is absorbed between the two.", "The transition across r²SCAN+rVV10's least direct gap, at a point near k = (0.44, 0, −0.44), is forbidden or nearly so: its Kane energy 2|p|²/m is under 0.01 eV. The first transition at that point whose mean Kane energy is 1 eV or more lies 2.27 eV higher.", "Direct absorption that is under 1 per μm, but can still matter in a thick piece, begins at the least direct gap of 2.54 eV.", "The polarisations' onsets lie close together: their spread, from where one reaches 1 per μm to where all do, is 0.05 eV.", "Up to 10 eV, the mean ε₂, smoothed by 0.1 eV, has peaks of 4.4 at 3.8 eV, 3.8 at 4.9 eV and 6.5 at 6.3 eV.", "The mean index rises by 0.1174 from 656 to 486 nm, for an Abbe number of 10.4, which doesn't count, since the crystal absorbs at or near those wavelengths.", "Sunlight (AM1.5G) offers 6.3 mA/cm² above the band gap of 2.49 eV, of which a film 500 nm thick on a mirror, with no reflection at its front, absorbs 2.1 by direct transitions. With only the radiative loss of a perfect absorber with that gap, a film's efficiency would be 4.1%.", "Spin–orbit coupling, which is left out, widens the least direct gap by 0.06 eV, and may move the onsets by as much."]}, "run_times": {"this_property": ["HSE06 single point with band energies (8 atoms, 100 k-points, bands at 7 k-points): 26 s on 16 vCPUs (Intel Xeon).", "r²SCAN+rVV10 single point with independent-particle optics (8 atoms, 96 k-points, 24-point k-mesh for the optics, 75 bands, k·p interpolation between the k-points): 46 s on 4 vCPUs (Intel Xeon).", "r²SCAN+rVV10 single point with independent-particle optics (8 atoms, 96 k-points, 1 k-point for the optics, 18 empty bands): 26 s on 4 vCPUs (Intel Xeon).", "Together these used 12 vCPU-minutes."]}}